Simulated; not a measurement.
{"formula": "Ca3Zn3Ga2", "space_group": "Cmcm", "property": "plasma frequency and Fermi velocity", "method": {"name": "r²SCAN", "program": "The DFT code and BoltzTraP2 26.3.1", "known_error": "In our tests on 28 metals, its plasma frequencies missed the measured ones by 13% in the median and were mostly too high, most of all in the magnets Fe and FeSn, at 1.7 and 2.6 times the measured."}, "notes": ["BoltzTraP2 interpolated the bands from 1910 irreducible k-points. The sums over the Fermi surface are at 300 K, without spin–orbit coupling. The plasma frequency is Drude's, unscreened. All electrons are taken to have one mean free path λ, which isn't calculated. Correlations that make electrons heavier are left out."], "structure": {"cell": {"a": 4.461, "b": 10.629, "c": 14.92}, "sites": [["Ca", "4c", 0, 0.1117, 0.25], ["Ca", "8f", 0, 0.4022, 0.1033], ["Zn", "4c", 0, 0.8143, 0.25], ["Zn", "8f", 0, 0.1133, 0.0382], ["Ga", "8f", 0, 0.3028, 0.6008]], "relaxed_in": "r²SCAN", "starting_structure": "a calculated one from the Alexandria database"}, "values": {"plasma_frequency_eV": 3.55, "rms_fermi_velocity_1e5_m_per_s": 4.48, "resistivity_times_mean_free_path_1e-16_ohm_m2": 19.3, "lowest_plasma_frequency_eV": 2.51, "highest_plasma_frequency_eV": 4.22, "resistivity_times_mean_free_path_along_best_axis_1e-16_ohm_m2": 13.4, "resistivity_times_mean_free_path_along_worst_axis_1e-16_ohm_m2": 33.1}, "ground_state": {"method": "r²SCAN", "program": "dft", "energy_above_hull_meV_per_atom": 25, "magnetic_order": "none"}, "notes_on_the_results": {"notes": ["The plasma frequency is 4.22 eV along a, 3.71 along c and 2.51 along b, with a root mean square of 3.55. On their own k-mesh, these sums have 0.53 states per eV and atom at the Fermi level.", "The resistivity times λ is 13.4 × 10⁻¹⁶ Ω m² along a, 19.8 along c and 33.1 along b, with a harmonic mean of 19.3."]}, "run_times": {"this_property": ["r²SCAN single point with band energies, 9 runs (16 atoms, 180 k-points): from 13 s (bands at 60 k-points) to 1.9 min (bands at 1,910 k-points) on 16 vCPUs (AMD EPYC), summing to 7.9 min.", "BoltzTraP2, band interpolation and Boltzmann transport, 5 runs (16 atoms, 8 bands): from 3 s (60 irreducible k-points) to 21 s (1,910 irreducible k-points) on 4 vCPUs (AMD EPYC), summing to 39 s.", "Together these used 2.1 vCPU-hours."]}}